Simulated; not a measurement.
{"formula": "YCdIn", "space_group": "P6_3mc", "property": "orbital make-up of the electronic states", "method": {"name": "r²SCAN, with Löwdin's projections of the states", "program": "our DFT code", "known_error": "In our tests on 61 crystals, our DFT code and VASP agreed within 0.05 eV on a centre and 1 point on a share nine times in ten, but another choice of orbitals often changes a share by 10 to 60% of itself, and typically moves a centre by 0.1 eV, or by 0.3 for an early metal's d and 0.7 for a metal's p."}, "notes": ["Our DFT code projects the states on free atoms' orbitals, made orthogonal by Löwdin's method, and our own script averages over energy, so counts and shares are approximate.", "A shell's centre is the mean energy of the middle 80% of its filled states, over all its element's atoms, and its marks are the means around their 10% and 90% points. Its count includes its share of the bonds, so a formally empty shell has one too.", "In our tests against measurement (in arXiv:1505.05245 and arXiv:2007.11150), r²SCAN put the d states of Zn and Cd 1.6 to 3.2 eV too high.", "Energies are from the Fermi level, and states are counted down to −17 eV. A shell may have gaps between its marks, so its centre is a mean and needn't be a level. Weight in a distant band can pull a mark far out, and the centre too.", "Densities of states are of both spins, and are converged to about 5%, except beside narrow peaks and in dips. Those at the Fermi level are averaged over about 0.1 eV, so beside a steep edge they take in its tail.", "The rest of the states lies in shells that aren't named, such as most elements' outer s, or in no orbital, as between the atoms. Most metals' empty p shells aren't projected on, so their neighbours' counts and shares take in part of that weight.", "The d shell of Y is wide enough to take in part of the neighbours' states, so its weight in the filled states and at the Fermi level can be too high.", "These states are calculated without spin–orbit coupling, which would split In 5p."], "caution": "The crystal's structure or ground state is in some doubt; see the notes after the results.", "structure": {"cell": {"a": 4.819, "c": 7.463}, "sites": [["Y", "2a", 0, 0, 0], ["Cd", "2b", "1/3", "2/3", 0.2018], ["In", "2b", "1/3", "2/3", 0.7875]], "relaxed_in": "r²SCAN", "starting_structure": "a guess, made by putting other elements into another crystal's structure, and relaxing or resizing it with learned potentials"}, "values": {"filled_shells": {"Y 4d": {"electrons_per_atom": 2.2, "centre_eV": -1.98, "lower_mark_eV": -5.9, "upper_mark_eV": -0.5}, "Cd 4d": {"electrons_per_atom": 9.9, "centre_eV": -9.23, "lower_mark_eV": -9.4, "upper_mark_eV": -9.1}, "In 5s": {"electrons_per_atom": 1.3, "centre_eV": -5.93, "lower_mark_eV": -8.4, "upper_mark_eV": -3.0}, "In 5p": {"electrons_per_atom": 3.0, "centre_eV": -2.14, "lower_mark_eV": -5.3, "upper_mark_eV": -0.8}}, "states_at_the_fermi_level_per_eV_per_atom": 0.15, "mean_states_per_eV_per_atom_in_ranges_from_the_fermi_level": {"−1.5 to 0 eV": 0.59, "−0.3 to 0 eV": 0.16, "0 to 0.3 eV": 0.19, "0 to 1.5 eV": 0.42}, "shares_at_the_fermi_level_percent": {"Y 4d": 65, "In 5p": 22, "Cd 4d": 2, "In 5s": 1, "the rest": 11}, "states_at_the_fermi_level_per_eV_per_atom_of_its_element": {"Y 4d": 0.29, "Cd 4d": 0.007, "In 5s": 0.003, "In 5p": 0.1}}, "ground_state": {"method": "r²SCAN", "program": "our DFT code", "energy_above_hull_meV_per_atom": 0, "magnetic_order": "none"}, "notes_on_the_results": {"notes": ["Within 1.5 eV of the Fermi level the density of states, per eV and atom and averaged over about 0.1 eV, is highest (0.96) at −1.25 eV. It stays above half of that from −1.93 to −0.53 eV, which reaches beyond those 1.5 eV. Within 1.5 eV of the Fermi level it is lowest (0.14) at −0.05 eV.", "The remaining notes are on the crystal's structure and ground state.", "Learned potentials relaxed some other structures of this formula and put them higher, and DFT didn't calculate them, so one may still be lower."]}, "run_times": {"this_property": ["Our DFT code, r²SCAN single point with density of states (6 atoms, 405 k-points, 2,304-point k-mesh for the density of states): 69 s on 4 vCPUs (Intel Xeon)."]}}